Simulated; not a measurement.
{"series": "Al in place of the oxide's cation, in a stack of monoclinic HfO₂(010) between Mo(110) electrodes with 5.6 more O per nm², by its depth", "what_changes": "its depth", "about": "These values are gathered from the members' own records, and the series may have further members that aren't given here. A pair of members is compared in the methods that have both. The methods disagree on it if two put it in opposite orders, each by more than any stated margin, and it's otherwise too close to tell if one is within that margin. Signs are counted likewise. A percentage is null where the mean size is within the margin. Agreement between methods doesn't show that they're right.", "quantities": [{"quantity": "the formation energy at the electrode's Fermi level, with atoms from their elements, in eV", "methods_and_checks": ["Plane-wave PAW DFT, with waves that fade out about a cutoff of 510 eV and end at 561, a shifted 2×2×1 k-mesh and 0.2 eV of Gaussian smearing, extrapolated to none. The meta-GGA r²SCAN relaxed all the atoms, and so did the screened hybrid HSE06 for a defect that was put over 3.5 Å into the oxide. The other values, with the meta-GGA LAK's and the GGA PBEsol's, are single points on r²SCAN's structures. Each functional's last run had a search for lower electronic states, and a free spin unless a note says otherwise. A hybrid gives the oxide the widest gap of these, and is the least suited to the metal. Against 10 measured barriers for electrons, in stacks with stoichiometric interfaces, HSE06 was 1.34 eV off on average (42% of their size), mostly too low. That failed our check, as it did no better between like cases than predicting no change. Against 8 measured barriers for electrons, in stacks with oxidised interfaces, HSE06 was 0.80 eV off on average (25% of their size), mostly too low. That failed our check, as it did no better between like cases than predicting no change. A defect's shift of the barrier had the measured sign in 9 of 9 cases in HSE06, as a median over sites, though 7 of those medians were under 0.1 eV. No formation energy or size of a shift was checked. The cell is neutral, so any charge on the defect comes from the electrodes, whose Fermi level sets it. Every value is for this cell's 9.4 × 10¹³ defects per cm², with no correction to a lone defect. Inside the oxide that density favours smaller charges, lowers a positive defect's levels and raises a negative one's. No value has vibrations or temperature."], "members": [{"member": "3.3 Å from the electrode's outer plane at interface 1, in the monoclinic HfO₂, where Hf91 had seven O", "note": "In r²SCAN O79 has left its site, 1.9 Å from the electrode's outer plane at interface 1, for a place 1.8 Å away and 1.2 Å from the electrode's outer plane at interface 1. So the values are of the defect together with that rearrangement.", "HSE06": 1.98, "LAK": 1.89, "r²SCAN": 2.03, "PBEsol": 2.03}, {"member": "5.4 Å from the electrode's outer plane at interface 1, in the monoclinic HfO₂, where Hf109 had seven O", "note": "Its charge state is −1 in HSE06, LAK and r²SCAN.", "HSE06": 2.63, "LAK": 2.48, "r²SCAN": 2.55}, {"member": "8.0 Å from the electrode's outer plane at interface 1, in the monoclinic HfO₂, where Hf133 had seven O", "note": "Its charge state is −1 in HSE06, LAK and r²SCAN.", "HSE06": 2.45, "LAK": 2.28, "r²SCAN": 2.37}, {"member": "10.6 Å from the electrode's outer plane at interface 2, in the monoclinic HfO₂, where Hf161 had seven O", "note": "Its charge state is −1 in HSE06, LAK and r²SCAN.", "HSE06": 2.43, "LAK": 2.27, "r²SCAN": 2.35}], "agreement": {"margin": 0.05, "all methods": {"on_each_member's_sign": {"agree": 4, "disagree": 0}, "on_each_pair's_order": {"agree": 5, "disagree": 0, "too_close_to_tell": 1}}, "LAK against HSE06": {"on_each_member's_sign": {"agree": 4, "disagree": 0}, "on_each_pair's_order": {"agree": 5, "disagree": 0, "too_close_to_tell": 1}, "mean_difference": -0.143, "mean_absolute_difference_as_percent_of_the_mean_size": 6.0, "mean_absolute_difference_in_changes_between_members_as_percent_of_their_mean_size": 12.7}, "r²SCAN against HSE06": {"on_each_member's_sign": {"agree": 4, "disagree": 0}, "on_each_pair's_order": {"agree": 5, "disagree": 0, "too_close_to_tell": 1}, "mean_difference": -0.0475, "mean_absolute_difference_as_percent_of_the_mean_size": 3.1, "mean_absolute_difference_in_changes_between_members_as_percent_of_their_mean_size": 19.8}}}]}